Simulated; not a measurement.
{"material": "amorphous Zr₇₉Si₂₁ oxide", "nominal_atomic_percent": {"O": 66.67, "Si": 7.0, "Zr": 26.33}, "how_its_cells_were_made": "The learned potential PET-MAD-S 1.6 cooled 6 melts of about 100 atoms (starting temperature 3300 to 4000 K) at 73 to 89 K/ps, with its pressure corrected to DFT's, to 45% of their starting temperature, and then to 300 K in a few ps. VASP, in r²SCAN+rVV10 without spin, then relaxed each glass's atoms and volume at 0 K. Springs kept the hot anions from pairing. So fast a quench leaves more disorder than a real glass has, and the composition may really crystallise or unmix.", "cell": "Number 2 of 6. One cell's values scatter about the glass's.", "atoms_in_the_cell": {"O": 66, "Si": 7, "Zr": 26}, "structure": {"method": "A learned potential's quench, last relaxed in r²SCAN+rVV10 by our DFT code.", "cubic_cell_side_angstrom": 10.731, "positions_angstrom": {"O": [[8.69, 0.57, 7.86], [6.89, 4.7, 0.35], [3.97, 0.99, 6.31], [1.05, 9.12, 7.97], [5.63, 9.08, 5.27], [7.98, 10.25, 4.86], [0.41, 1.31, 9.61], [8.53, 7.13, 0.96], [3.08, 4.57, 7.7], [10.21, 0.02, 3.78], [5.77, 3.0, 6.12], [6.92, 9.47, 7.38], [9.37, 6.62, 3.65], [3.14, 5.14, 10.51], [7.88, 2.64, 2.14], [8.04, 7.89, 5.66], [5.14, 6.13, 4.98], [7.67, 9.35, 10.01], [8.01, 1.86, 10.13], [9.64, 0.74, 1.34], [5.7, 7.18, 7.49], [5.79, 1.91, 8.68], [0.35, 1.37, 6.65], [5.45, 0.67, 3.69], [4.4, 10.64, 1.18], [0.57, 6.73, 1.6], [2.57, 1.47, 8.17], [7.37, 5.17, 3.02], [9.98, 8.59, 2.32], [3.11, 1.87, 2.5], [3.43, 7.8, 8.73], [10.31, 9.21, 6.09], [7.94, 5.68, 8.71], [8.09, 3.14, 7.49], [9.51, 3.81, 9.73], [5.1, 9.92, 8.88], [0.14, 4.54, 4.82], [2.91, 8.99, 6.0], [9.44, 7.76, 8.32], [1.53, 10.51, 1.8], [2.97, 3.66, 5.21], [5.02, 3.46, 3.63], [2.9, 1.81, 10.65], [0.06, 9.02, 0.05], [0.66, 6.14, 9.8], [7.9, 4.82, 5.59], [5.44, 4.35, 8.57], [5.2, 2.38, 0.87], [5.8, 7.04, 10.05], [9.75, 4.87, 1.8], [3.38, 8.44, 3.38], [6.8, 7.81, 3.15], [2.68, 7.99, 0.56], [8.11, 2.48, 4.84], [1.02, 8.34, 4.15], [0.17, 4.03, 7.52], [7.51, 10.22, 2.22], [0.46, 6.66, 6.99], [5.01, 5.55, 2.11], [5.37, 8.41, 1.29], [2.08, 0.89, 4.57], [2.56, 6.45, 5.12], [2.31, 5.0, 2.59], [2.45, 10.14, 9.84], [10.08, 2.5, 3.15], [0.81, 2.96, 1.12]], "Si": [[9.71, 6.59, 2.01], [3.91, 1.48, 1.13], [7.37, 3.31, 6.04], [10.62, 8.19, 7.26], [2.0, 0.96, 9.63], [2.53, 8.03, 4.72], [7.16, 9.27, 5.8]], "Zr": [[5.6, 9.53, 2.97], [9.97, 2.08, 8.1], [1.52, 4.86, 6.16], [9.54, 2.73, 0.82], [6.97, 6.4, 4.62], [4.12, 5.8, 9.0], [4.32, 2.78, 7.59], [9.01, 9.6, 0.82], [4.05, 1.84, 4.44], [6.16, 3.69, 2.0], [4.66, 8.83, 7.22], [7.11, 0.37, 8.93], [7.28, 7.59, 8.73], [1.01, 1.33, 2.83], [1.45, 8.61, 2.09], [1.38, 8.12, 9.69], [4.24, 9.09, 10.52], [9.23, 4.24, 3.82], [3.84, 5.12, 3.83], [1.92, 0.28, 6.49], [10.0, 5.51, 8.54], [6.48, 6.67, 1.34], [8.48, 0.99, 3.37], [9.62, 8.78, 4.32], [7.18, 3.68, 9.36], [1.45, 4.9, 0.9]]}}, "density": {"method": "The volume that VASP's r²SCAN+rVV10 gave after the learned potential's quench.", "known_error": "It was 4% from the measured density (root mean square) in 45 oxide glasses and dense films.", "g_per_cm3": 4.87}, "thermal_conductivity": {"method": "Calculated by the harmonic theory of Allen and Feldman, in r²SCAN+rVV10 without spin, by our plane-wave PAW DFT code. That relaxed the cell's atoms again at its volume, to 0.003 eV/Å, and found its force constants by perturbation theory, at 500 eV and Γ. They were interpolated to 4×4×4 wavevectors, with the long-ranged forces of the Born charges. A mode's diffusivity sums its couplings to the others by the heat flux, and we gave that sum's delta function a Gaussian's standard deviation of 1.2 meV, which is four spacings of the lower half of the modes. The modes have Bose–Einstein statistics, and the structure is frozen at every temperature. Anharmonicity, the long free paths of sound waves, any electrons' heat and a film's interfaces are left out.", "known_error": "It usually reads low, and it failed its check on films. For about 55 bulk oxide glasses at room temperature, it gave a median 0.8 of the measured value, and 0.65 to 1.1 for eight in ten. About a quarter of those were measured as diffusivities, which we multiplied by our own heat capacities. For 19 oxide and nitride films the median was 0.8 too, but that range was 0.5 to 1.6, and it predicted the changes between one laboratory's films no better than assuming none. In–Zn and In–Ga–Zn oxides read 0.45 to 0.75, and no oxide of Hf or Zr could be checked. Other temperatures are nearly unchecked, and the cold values can be much lower still, as Si₃N₄'s was at 100 K.", "at_300_k_w_per_m_k": 0.942, "along_x_y_and_z_at_300_k_w_per_m_k": [0.94, 0.905, 0.981], "by_temperature_w_per_m_k": {"100 K": 0.48, "150 K": 0.663, "200 K": 0.789, "250 K": 0.878, "300 K": 0.942, "400 K": 1.02, "500 K": 1.07, "600 K": 1.1}}, "dielectric_response": {"method": "Perturbation theory in r²SCAN+rVV10 by our DFT code, on a shifted 2×2×2 mesh, with the ions' part from the harmonic modes at Γ. One soft mode can dominate that part in a cell.", "known_error": "These weren't themselves checked against measurements. In 356 oxide cells both constants were a median 2% above those of a method in VASP, whose static constant erred by about 25% against measured oxides. That one was 1.6 to 1.8 times too high for five of nine films with much La or Zr, and only 0.4 to 0.6 of the four highest measured constants, those of Nb₂O₅, SrTa₂O₆, LaLuO₃ and a bismuth borate.", "electronic_dielectric_constant": 4.19, "static_dielectric_constant": 21.3, "mean_born_charges_e": {"O": -2.39, "Si": 3.57, "Zr": 5.1}}, "run_times": ["r²SCAN+rVV10 relaxation, perturbation theory with a field and Allen–Feldman sums in our DFT code (99 atoms): 557 s on 16 vCPUs (AMD EPYC)."]}